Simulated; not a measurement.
{"material": "amorphous Si₉₅B₅ oxynitride with 80% N", "nominal_atomic_percent": {"B": 2.07, "N": 46.81, "O": 11.7, "Si": 39.41}, "how_its_cells_were_made": "The learned potential PET-MAD-S 1.6 cooled 6 melts of about 100 atoms (starting temperature 3800 to 4200 K) at 100 to 120 K/ps, with its pressure corrected to DFT's, to 45% of their starting temperature, and then to 300 K in a few ps. VASP, in r²SCAN+rVV10 without spin, then relaxed each glass's atoms and volume at 0 K. Springs kept the hot anions from pairing. So fast a quench leaves more disorder than a real glass has, and the composition may really crystallise or unmix.", "cell": "Number 3 of 6. One cell's values scatter about the glass's.", "atoms_in_the_cell": {"B": 2, "N": 46, "O": 12, "Si": 39}, "structure": {"method": "A learned potential's quench, last relaxed in r²SCAN+rVV10 by our DFT code.", "cubic_cell_side_angstrom": 10.335, "positions_angstrom": {"B": [[9.6, 7.3, 5.2], [4.24, 2.3, 3.69]], "N": [[6.44, 3.56, 8.56], [0.28, 1.99, 4.84], [1.5, 3.81, 8.55], [0.44, 6.49, 5.05], [6.7, 0.74, 9.14], [9.33, 4.32, 4.68], [6.76, 2.8, 0.95], [9.31, 3.66, 9.92], [5.86, 7.63, 5.07], [5.23, 2.52, 4.66], [7.14, 6.61, 7.91], [8.29, 10.28, 0.97], [9.77, 10.14, 2.86], [2.38, 1.68, 6.6], [0.73, 8.76, 9.79], [8.93, 6.59, 9.63], [0.86, 5.9, 0.14], [2.32, 9.07, 7.37], [7.13, 5.57, 3.5], [4.67, 7.15, 7.07], [4.37, 4.5, 1.93], [9.02, 2.73, 7.33], [4.54, 1.74, 2.39], [2.03, 6.78, 8.22], [1.97, 0.03, 4.35], [6.63, 1.58, 6.59], [7.12, 9.22, 6.91], [4.28, 5.15, 4.81], [5.44, 9.84, 0.96], [8.24, 1.89, 4.73], [9.44, 7.58, 1.75], [9.73, 8.07, 7.56], [7.27, 8.12, 2.68], [9.86, 5.18, 7.43], [2.9, 2.87, 3.9], [4.07, 3.78, 7.19], [6.39, 0.1, 3.81], [9.31, 2.5, 2.18], [4.41, 9.19, 3.21], [6.77, 4.29, 6.0], [8.61, 5.11, 1.49], [3.05, 7.55, 4.81], [4.6, 2.67, 10.0], [3.78, 5.23, 9.61], [8.43, 6.67, 5.8], [9.61, 8.73, 5.01]], "O": [[7.01, 8.45, 9.81], [2.36, 0.65, 9.11], [2.13, 5.53, 3.17], [4.05, 7.24, 1.27], [9.56, 0.28, 6.8], [1.41, 8.28, 3.28], [6.15, 6.05, 0.23], [4.13, 8.41, 9.34], [4.56, 0.1, 7.46], [0.62, 0.9, 0.67], [2.76, 9.59, 0.98], [1.57, 4.18, 5.94]], "Si": [[0.43, 9.55, 4.03], [4.68, 3.93, 8.79], [6.62, 1.46, 4.86], [0.13, 4.96, 5.8], [4.57, 5.79, 0.72], [9.61, 0.91, 1.59], [7.3, 3.11, 7.15], [9.37, 1.68, 6.02], [2.92, 0.33, 7.6], [1.95, 1.72, 4.89], [6.37, 7.63, 6.74], [2.95, 9.01, 3.95], [1.73, 6.8, 4.07], [6.9, 9.94, 0.06], [2.03, 5.4, 9.25], [2.39, 3.36, 7.13], [6.1, 8.69, 3.8], [8.33, 3.47, 1.13], [1.0, 8.21, 8.12], [9.4, 2.8, 3.88], [10.28, 7.46, 0.25], [4.42, 6.77, 5.39], [8.88, 9.18, 6.57], [5.09, 3.93, 5.72], [1.61, 10.17, 10.3], [3.42, 7.79, 7.99], [4.12, 8.76, 0.59], [9.61, 5.22, 0.14], [7.81, 5.22, 4.93], [4.99, 2.99, 1.31], [8.02, 6.46, 2.43], [3.39, 4.52, 3.44], [7.18, 6.88, 9.57], [8.86, 6.54, 7.6], [6.28, 2.3, 9.69], [8.62, 9.03, 2.15], [6.21, 0.26, 7.54], [10.02, 3.71, 8.36], [5.2, 0.21, 2.5]]}}, "density": {"method": "The volume that VASP's r²SCAN+rVV10 gave after the learned potential's quench.", "known_error": "It was 4% from the measured density (root mean square) in 45 oxide glasses and dense films.", "g_per_cm3": 2.94}, "thermal_conductivity": {"method": "Calculated by the harmonic theory of Allen and Feldman, in r²SCAN+rVV10 without spin, by our plane-wave PAW DFT code. That relaxed the cell's atoms again at its volume, to 0.003 eV/Å, and found its force constants by perturbation theory, at 500 eV and Γ. They were interpolated to 4×4×4 wavevectors, with the long-ranged forces of the Born charges. A mode's diffusivity sums its couplings to the others by the heat flux, and we gave that sum's delta function a Gaussian's standard deviation of 1.9 meV, which is four spacings of the lower half of the modes. The modes have Bose–Einstein statistics, and the structure is frozen at every temperature. Anharmonicity, the long free paths of sound waves, any electrons' heat and a film's interfaces are left out.", "known_error": "It usually reads low, and it failed its check on films. For about 55 bulk oxide glasses at room temperature, it gave a median 0.8 of the measured value, and 0.65 to 1.1 for eight in ten. About a quarter of those were measured as diffusivities, which we multiplied by our own heat capacities. For 19 oxide and nitride films the median was 0.8 too, but that range was 0.5 to 1.6, and it predicted the changes between one laboratory's films no better than assuming none. In–Zn and In–Ga–Zn oxides read 0.45 to 0.75, and no oxide of Hf or Zr could be checked. Other temperatures are nearly unchecked, and the cold values can be much lower still, as Si₃N₄'s was at 100 K.", "cautions": ["Some of these results are doubtful; see the notes after them."], "at_300_k_w_per_m_k": 1.31, "along_x_y_and_z_at_300_k_w_per_m_k": [1.4, 1.38, 1.16], "by_temperature_w_per_m_k": {"100 K": 0.48, "150 K": 0.775, "200 K": 1.01, "250 K": 1.18, "300 K": 1.31, "400 K": 1.5, "500 K": 1.61, "600 K": 1.68}, "notes_on_the_results": {"cautions": ["In this cell, halving or doubling the Gaussian changes the value at 100 K by 17%."]}}, "dielectric_response": {"method": "Perturbation theory in r²SCAN+rVV10 by our DFT code, on a shifted 2×2×2 mesh, with the ions' part from the harmonic modes at Γ. One soft mode can dominate that part in a cell.", "known_error": "These weren't themselves checked against measurements. In 356 oxide cells both constants were a median 2% above those of a method in VASP, whose static constant erred by about 25% against measured oxides. That one was 1.6 to 1.8 times too high for five of nine films with much La or Zr, and only 0.4 to 0.6 of the four highest measured constants, those of Nb₂O₅, SrTa₂O₆, LaLuO₃ and a bismuth borate.", "electronic_dielectric_constant": 3.71, "static_dielectric_constant": 7.39, "mean_born_charges_e": {"B": 1.88, "N": -2.35, "O": -1.98, "Si": 3.29}}, "run_times": ["r²SCAN+rVV10 relaxation, perturbation theory with a field and Allen–Feldman sums in our DFT code (99 atoms): 312 s on 16 vCPUs (AMD EPYC)."]}